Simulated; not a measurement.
{"formula": "YScSn2", "space_group": "Pmc2_1", "property": "Mössbauer parameters", "of": {"nucleus": "119Sn"}, "method": {"name": "r²SCAN", "program": "dft", "known_error": "In our tests its isomer shifts missed 27 measured ones by 0.12 mm/s on average, and its splittings were typically a quarter off, and too large for tin(II)."}, "notes": ["The parameters are for atoms at rest. Velocities are for the γ ray of 23.87 keV. The splitting has the sign of eQVzz, for the excited level's tabulated quadrupole moment Q of −132 mb (Stone, IAEA, INDC(NDS)-0833, 2021). A site's number counts its element's sites in the structure's order.", "The isomer shift is against CaSnO₃ or SnO₂, from the density at the nucleus by a straight line that is fitted to the measured shifts of 27 sites. How well it ranks similar crystals hasn't been tested.", "Spin–orbit coupling is left out, which can move the gradients at and beside Sn. In our tests it moved some heavy elements' by next to nothing, and Bi's in Bi₂Se₃ by over half."], "values": {"sites": {"Sn1": {"isomer_shift_mm_per_s": 1.88, "quadrupole_splitting_mm_per_s": 1.0, "Vzz_1e21_V_per_m2": -12.1, "asymmetry": 0.04, "Vzz_axis": "at 88° to its shortest bond (to Sn)"}, "Sn2": {"isomer_shift_mm_per_s": 1.89, "quadrupole_splitting_mm_per_s": 1.17, "Vzz_1e21_V_per_m2": -13.5, "asymmetry": 0.51, "Vzz_axis": "at 89° to its shortest bond (to Sn)"}}, "mean_isomer_shift_mm_per_s": 1.88}, "structure": {"cell": {"a": 4.189, "b": 5.981, "c": 8.218}, "sites": [["Y", "2a", 0, 0.1239, 0], ["Sc", "2b", 0.5, 0.3783, 0.365], ["Sn", "2a", 0, 0.4091, 0.6362], ["Sn", "2b", 0.5, 0.0878, 0.7292]], "relaxed_in": "r²SCAN", "starting_structure": "a calculated one from the Alexandria database"}, "ground_state": {"method": "r²SCAN", "program": "dft", "energy_above_hull_meV_per_atom": 85, "magnetic_order": "none"}, "notes_on_the_results": {"notes": ["By Löwdin's projections, Sn1's valence shell holds 1.39 s and 3.14 p electrons, of which the p orbital along the axis of Vzz holds 1.19 electrons, and the two across it 0.98 each on average; Sn2's valence shell holds 1.35 s and 3.10 p electrons, of which the p orbital along the axis of Vzz holds 1.17 electrons, and the two across it 0.97 each on average. These counts move charge from anions to cations, so they compare only between sites with like neighbours, and to about 0.03 electron. In our tests such counts followed large changes of a gradient, but not always those of about 10%. In a few test crystals an s electron was worth about +3.6 mm/s of shift, and a p electron −0.4."]}, "run_times": {"this_property": ["r²SCAN single point with electric field gradients, 2 runs (8 atoms): 21 s (924 k-points) and 36 s (1,936 k-points) on 16 vCPUs (Intel Xeon).", "r²SCAN single point (8 atoms, 420 k-points): 48 s on 4 vCPUs (Intel Xeon).", "Together these used 18 vCPU-minutes."]}}